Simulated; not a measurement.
{"formula": "ZnTe", "space_group": "R-3m", "property": "relaxed structure and formation energy", "method": {"name": "r²SCAN+rVV10", "program": "dft", "known_error": "On layered crystals in our tests, it missed measured formation enthalpies by 0.08 eV per atom and volumes by 1.9% on average. Its competing phases and elements may have used any of our builds. Put on one zero, their energies agreed within 0.13 meV per atom in nine of ten, but about one magnetic run in fifty ended in another state."}, "notes": ["A learned potential took the relaxation's first steps, and DFT finished it. No distortion of lower symmetry was looked for, except any that an order of spins or orbitals brings, so the crystal may be unstable against one.", "The values with spin–orbit coupling rest on a further run, with no atom moved. All the others leave it out.", "The hull is built from a list of measured and predicted phases of these elements, in the same method. Most of those were relaxed by a learned potential and then loosely by DFT, which in a few left the potential's cell as it was.", "The formation energy is relative to hcp Zn and trigonal Te.", "The gap in r²SCAN+rVV10 is typically 20 to 30% too narrow, by our tests.", "With spin–orbit coupling a gap in r²SCAN+rVV10 is usually too narrow, so it needn't be nearer the real one than the gap without."], "values": {"formation_energy_eV_per_atom": -0.429, "energy_above_hull_meV_per_atom": 105, "cohesive_energy_eV_per_atom": 2.52, "band_gap_eV": 1.25, "gap_is_direct": true, "least_direct_gap_eV": 1.25, "density_g_per_cm3": 5.74, "volume_Å3_per_atom": 27.92, "magnetic_order": "none", "formation_energy_with_spin_orbit_eV_per_atom": -0.42, "band_gap_with_spin_orbit_eV": 1.0, "least_direct_gap_with_spin_orbit_eV": 1.0, "dimensions_of_bonding": 2, "is_polar": false, "nearest_neighbours_Å": {"Zn–Te": 2.64}, "neighbours": {"Zn": "4 Te (3 at 2.64 and 1 at 2.78 Å) and 3 Zn at 3.08 Å [ZnTe₄ tetrahedron]", "Te": "4 Zn (3 at 2.64 and 1 at 2.78 Å)"}, "lowest_mixture_of_other_formulas": [{"formula": "ZnTe2", "space_group": "Pa-3", "share_of_atoms": 0.75, "formation_energy_eV_per_atom": -0.228, "structure_is_by_analogy": true}, {"formula": "Zn", "share_of_atoms": 0.25}], "energy_above_that_mixture_meV_per_atom": -258}, "measured": ["Measured on ZnTe (phase not stated): band gap 2.26 eV (300 K, direct; zincblende and wurtzite not distinguished).", "Measured on ZnTe (F-43m): band gap 2.39 eV (2 K).", "Measured on ZnTe (F-43m): band gap 2.2 eV (approximate).", "Measured on ZnTe (sphalerite, F-43m): band gap 2.25 eV (at Γ).", "Measured on ZnTe (cubic, F-43m): band gap 2.26 eV (300 K).", "Measured on ZnTe (F-43m): cohesive energy 2.28 eV per atom (printed per chemical bond, four bonds per atom pair).", "Measured on ZnTe (ZnS type, F-43m): cohesive energy 109 kcal/mol (atomization enthalpy at 298 K, thermochemical cycle).", "Measured on ZnTe (F-43m): cohesive energy 2.28 eV per atom (heats of formation).", "Measured on ZnTe (F-43m): density 5.72 g/cm³.", "Measured on ZnTe (sphalerite, F-43m): density 5.68 g/cm³.", "Measured on ZnTe (F-43m): density 5.51 g/cm³ (300 K).", "Measured on ZnTe (zincblende, F-43m): formation enthalpy -0.6177 eV/atom (298 K).", "Measured on ZnTe (F-43m): formation enthalpy -30 kcal/mol, or -0.65 eV/atom (298 K).", "Measured on ZnTe (F-43m): formation enthalpy -28.1 kcal/mol (298 K).", "Measured on ZnTe (F-43m): volume 28.08 Å³/atom (diffraction).", "Measured on ZnTe (F-43m): volume 28.22 Å³/atom (diffraction)."], "structure": {"cell": {"a": 4.277, "c": 21.148}, "sites": [["Zn", "6c", 0, 0, 0.1233], ["Te", "6c", 0, 0, 0.2548]], "relaxed_in": "r²SCAN+rVV10", "before_relaxation": {"source": "a calculated one from the Alexandria database", "space_group": "R-3m", "cell": {"a": 4.339, "c": 22.854}, "sites": [["Zn", "6c", 0, 0, 0.1258], ["Te", "6c", 0, 0, 0.2492]]}}, "notes_on_the_results": {"notes": ["Through its 4 Te, Zn shares edges with 3 Zn, and corners with 6 Zn (Zn–Te–Zn 108°).", "The strongest bonds, judged by their lengths, form layers, and the shortest contact between those is Te–Te at 4.14 Å.", "The crystal lies 105 meV per atom above another structure of this formula, a measured one (COD 1540181) in space group F-43m. That structure has a formation energy of −0.534 eV per atom and 28.1 Å³ per atom, and is listed with 2 atoms in its primitive cell. On its own mesh of k-points, that structure's gap is 1.9 eV in r²SCAN+rVV10.", "No moments survive from a start with parallel spins.", "The band gap is direct, at Γ. The conduction bands are as low at a point near k = (0, 0, 0.4), to within 0.01 eV. Here k is in the reciprocal axes of the conventional cell."]}, "run_times": {"relaxation_and_ground_state": ["The learned potential PET-MAD, first guess at the structure, which DFT may not use (4 atoms): 12 s on 4 vCPUs (AMD EPYC).", "r²SCAN+rVV10 single point, 2 runs (4 atoms): 4 s (64 k-points) and 6 s (108 k-points, spin-polarised) on 4 vCPUs (AMD EPYC).", "r²SCAN+rVV10 relaxation, 2 runs (4 atoms, 6 steps): 9 s (108 k-points) and 13 s (392 k-points) on 4 vCPUs (AMD EPYC).", "r²SCAN+rVV10 single point with band energies, 2 runs (4 atoms, 108 k-points): 5 s (bands at 10 k-points) and 6 s (bands at 68 k-points) on 4 vCPUs (AMD EPYC).", "r²SCAN+rVV10+SOC single point with band energies (4 atoms, 64 k-points, bands at 9 k-points): 7 s on 4 vCPUs (AMD EPYC).", "r²SCAN+rVV10+SOC single point with band energies (4 atoms, 64 k-points, with a search for the band edges over many further k-points): 4 s on 16 vCPUs (AMD EPYC).", "Together these used 5.2 vCPU-minutes."]}}